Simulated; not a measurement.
{"formula": "Ba2(C3O3N3)(OCN)", "space_group": "P-1", "property": "Seebeck coefficient against doping and temperature", "of": {"carriers": "electrons"}, "method": {"name": "Boltzmann equation at a constant relaxation time, on HSE06's bands with spin–orbit coupling, as our own script fitted them to its levels and r²SCAN's", "program": "The DFT code and BoltzTraP2 26.3.1", "known_error": "In our only tests with gaps over 1 eV in r²SCAN, on three oxides and TiCoSb, whose gaps reach 2.2 eV, it fell short of all 14 measured coefficients, typically by a third. Our checks add no k-points between the lines that a note describes, so a value can occasionally be off by several times what they show, above all where many bands cross near an edge, as in a supercell."}, "notes": ["Each mass is that of one parabolic band with as many electrons and the same conductivity or Seebeck coefficient.", "The values without an axis are for grains of all orientations side by side. In so low a symmetry the axes are the conductivity's principal ones, which are found anew at each doping and temperature.", "While one sign of carrier conducts, the coefficient depends on how the relaxation time changes with energy, and not on its length. The second set of values has scattering in proportion to the density of states, which in doped crystals missed measurements by more, nearly always falling short, and sometimes had the wrong sign.", "The highest power factor is sought among the dopings of 10¹⁷ to 10²¹ per cm³ that give the coefficient the carriers' own sign, and leave the Fermi level within 0.5 eV of the gap.", "Doping only moves the Fermi level in the static crystal's bands, which is crude at 10²¹ per cm³. Phonon drag and polarons are left out, and whether the crystal can be so doped or so heated isn't calculated.", "The remaining notes are on the crystal's structure and ground state.", "A real form can lie above another if it is made at high pressure or temperature. DFT can also misrank two forms, as r²SCAN puts rutile above anatase, and hcp Co above bcc.", "The gap in r²SCAN is typically 20 to 30% too narrow, by our tests."], "values": {"net_doping_per_cm3": [1e+18, 1e+19, 1e+20, 1e+21], "seebeck_coefficient_microvolt_per_K": {"300 K": [-610, -412, -219, -58], "600 K": [-680, -482, -285, -94], "900 K": [-716, -518, -319, -124]}, "seebeck_coefficient_with_scattering_by_density_of_states_microvolt_per_K": {"300 K": [-570, -372, -183, -28], "600 K": [-643, -445, -248, -59], "900 K": [-680, -482, -284, -88]}, "seebeck_coefficient_by_axis_microvolt_per_K": {"best conducting": {"300 K": [-611, -413, -219, -60], "600 K": [-682, -484, -286, -97], "900 K": [-716, -518, -320, -124]}, "second": {"300 K": [-614, -416, -222, -56], "600 K": [-681, -483, -285, -90], "900 K": [-715, -516, -318, -120]}, "third": {"300 K": [-596, -398, -207, -53], "600 K": [-673, -475, -278, -92], "900 K": [-716, -517, -320, -130]}}, "conductivity_over_relaxation_time_1e18_per_ohm_m_s": {"300 K": [0.017, 0.17, 1.7, 14], "600 K": [0.014, 0.14, 1.4, 11], "900 K": [0.011, 0.11, 1.1, 9.0]}, "conductivity_over_relaxation_time_by_axis_1e18_per_ohm_m_s": {"best conducting": {"300 K": [0.028, 0.28, 2.8, 23], "600 K": [0.024, 0.24, 2.3, 19], "900 K": [0.019, 0.19, 1.9, 15]}, "second": {"300 K": [0.016, 0.16, 1.6, 13], "600 K": [0.013, 0.13, 1.3, 11], "900 K": [0.011, 0.11, 1.0, 8.3]}, "third": {"300 K": [0.0071, 0.071, 0.67, 5.0], "600 K": [0.0055, 0.055, 0.53, 4.1], "900 K": [0.0042, 0.042, 0.41, 3.3]}}, "fermi_level_above_the_conduction_band_bottom_eV": {"300 K": [-0.12, -0.06, 0.0, 0.13], "600 K": [-0.3, -0.18, -0.05, 0.11], "900 K": [-0.5, -0.32, -0.14, 0.08]}, "conductivity_mass_in_electron_masses": {"300 K": [1.7, 1.7, 1.7, 2.1], "600 K": [2.0, 2.0, 2.0, 2.5], "900 K": [2.5, 2.5, 2.6, 3.1]}, "seebeck_mass_in_electron_masses": {"300 K": [2.5, 2.5, 2.4, 2.0], "600 K": [2.1, 2.1, 2.1, 1.7], "900 K": [1.9, 1.9, 1.8, 1.6]}, "highest_power_factor_over_relaxation_time_1e10_W_per_m_K2_s": {"300 K": 8.8, "600 K": 15, "900 K": 17}, "doping_at_that_power_factor_per_cm3": {"300 K": 2e+20, "600 K": 4e+20, "900 K": 4e+20}, "seebeck_coefficient_at_that_power_factor_microvolt_per_K": {"300 K": -159, "600 K": -178, "900 K": -191}, "gap_of_these_bands_eV": 5.74}, "structure": {"cell": {"a": 6.937, "b": 7.123, "c": 9.141, "alpha": 83.25, "beta": 76.47, "gamma": 61.22}, "sites": [["Ba", "2i", 0.1203, 0.1906, 0.1268], ["Ba", "2i", 0.2399, 0.2156, 0.6227], ["C", "2i", 0.2063, 0.756, 0.5086], ["C", "2i", 0.2271, 0.6935, 0.1537], ["C", "2i", 0.4019, 0.4278, 0.8505], ["C", "2i", 0.4416, 0.3498, 0.2349], ["O", "2i", 0.0345, 0.8471, 0.1361], ["O", "2i", 0.1012, 0.6571, 0.5556], ["O", "2i", 0.2299, 0.3941, 0.8734], ["O", "2i", 0.4526, 0.17, 0.285], ["N", "2i", 0.2366, 0.5074, 0.2138], ["N", "2i", 0.3023, 0.8568, 0.4616], ["N", "2i", 0.3743, 0.6213, 0.7944], ["N", "2i", 0.4055, 0.7314, 0.1167]], "relaxed_in": "r²SCAN", "starting_structure": "a measured one from the Crystallography Open Database"}, "ground_state": {"method": "r²SCAN", "program": "dft", "energy_above_hull_meV_per_atom": 28, "magnetic_order": "none"}, "notes_on_the_results": {"notes": ["The bands are r²SCAN's, corrected by a fit to HSE06's own levels at 49 k-points. Near the edges the fit misses a point that is left out of it by about 11 meV, on average.", "The bands have a gap of 5.74 eV, against a gap of 4.85 eV in r²SCAN with spin–orbit coupling.", "Within 0.3 eV of their bottom, the conduction bands have minima at a point near k = (0.25, 0.13, 0.12) (2 valleys), at the zone-boundary point k = (0, 0.5, 0.5) (one valley, 0.22 eV higher) and at the zone-boundary point k = (0, 0, 0.5) (one valley, 0.27 eV higher). Here k is in the reciprocal axes of the conventional cell. Valleys with a barrier of under 15 meV between them count as one. Where two bands cross, the interpolation can make the crossing look like a valley.", "The sums count the calculated bands' states within 1.2 eV of the band edges, with BoltzTraP2's limit on the Fermi function's argument (fd._FD_XMAX) set to 60. For the second set, our script finds the mean squared velocity at each energy in bins of 0.005 meV, on up to eight randomly shifted k-meshes.", "BoltzTraP2 interpolated the bands from 1,172 k-points that symmetry leaves distinct, and misses further points near the edges by about 1 meV. The crystal's lattice planes lie up to 8.9 Å apart, so each k-point near a band edge was put on a line of 16 across the zone, at right angles to those planes. As a check, the sums were repeated with lines of half as many, and with a Fourier series that is smoother from one line to the next, each time with other random shifts. That changes the given tables of Seebeck coefficients and conductivities by 1% or less, with a coefficient's size taken as at least 86 μV/K and at most 500.", "The remaining notes are on the crystal's structure and ground state.", "The crystal lies 28 meV per atom above another structure of this formula, one from the Materials Project in space group R-3c."]}, "run_times": {"this_property": ["r²SCAN+SOC single point with band energies, 5 runs (28 atoms, 40 k-points): from 17 s (bands at 4 k-points) to 75 s (bands at 80 k-points) on 16 vCPUs (AMD EPYC), summing to 4.1 min.", "Gaussian-process model of a hybrid's correction to the bands, 4 runs: 2 to 3 s each on 4 vCPUs (Intel Xeon), summing to 9 s.", "HSE06+SOC single point with band energies, 4 runs (28 atoms, 12 k-points, light settings): from 56 s (bands at 9 k-points) to 83 s (bands at 12 k-points) on 32 vCPUs (AMD EPYC), summing to 4.7 min.", "r²SCAN+SOC single point with band energies, 11 runs (28 atoms, 40 k-points): from 72 s to 5.0 min (both of those: bands at 90 k-points) on 16 vCPUs (Intel Xeon), summing to 27 min.", "BoltzTraP2, band interpolation and Boltzmann transport, 3 runs (28 atoms, 18 bands): from 29 s (588 irreducible k-points) to 40 s (1,172 irreducible k-points) on 4 vCPUs (AMD EPYC), summing to 1.8 min.", "BoltzTraP2, band interpolation and search for valleys (28 atoms, 18 bands, 186 irreducible k-points): 3 s on 4 vCPUs (AMD EPYC).", "Together these used 11 vCPU-hours."]}}